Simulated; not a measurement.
{"formula": "HfBi", "space_group": "Cmcm", "property": "electric field gradients and quadrupole couplings", "method": {"name": "r²SCAN", "program": "dft", "known_error": "In our tests on 74 crystals, 83 quadrupole couplings of various elements lay typically 10% from the measured ones, and within 25% four times in five, though small ones can be far off."}, "notes": ["The gradients are for atoms at rest. Vzz is the tensor's principal value of largest size. A coupling is the size of eQVzz/h, for the isotope's tabulated quadrupole moment Q (Stone, IAEA, INDC(NDS)-0833, 2021, and for Bi arXiv:2503.19488). A site's number counts its element's sites in the structure's order. The gradients are calculated with harder PAW data than usual, which can change the gradients at elements other than Bi by about a tenth.", "Spin–orbit coupling is left out, which can move the gradients at and beside Hf and Bi. In our tests it moved some heavy elements' by next to nothing, and Bi's in Bi₂Se₃ by over half."], "caution": "Some of these results are doubtful; see the notes after them.", "structure": {"cell": {"a": 3.823, "b": 10.807, "c": 14.308}, "sites": [["Hf", "4c", 0, 0.1011, 0.25], ["Hf", "8f", 0, 0.4288, 0.11], ["Bi", "4c", 0, 0.8173, 0.25], ["Bi", "8f", 0, 0.141, 0.0501]], "relaxed_in": "r²SCAN", "starting_structure": "a calculated one from the Materials Project"}, "values": {"sites": {"Hf1": {"Vzz_1e21_V_per_m2": 9.18, "asymmetry": 0.01, "isotope": "177Hf", "quadrupole_coupling_size_MHz": 748, "highest_NQR_line_MHz": 160}, "Hf2": {"Vzz_1e21_V_per_m2": -7.64, "asymmetry": 0.26, "isotope": "177Hf", "quadrupole_coupling_size_MHz": 622, "highest_NQR_line_MHz": 132}, "Bi1": {"Vzz_1e21_V_per_m2": -6.25, "asymmetry": 0.28, "Vzz_axis": "along a", "isotope": "209Bi", "quadrupole_coupling_size_MHz": 63.8, "highest_NQR_line_MHz": 10.6}, "Bi2": {"Vzz_1e21_V_per_m2": -32.2, "asymmetry": 0.34, "Vzz_axis": "at 21° to its shortest bond (to Hf)", "isotope": "209Bi", "quadrupole_coupling_size_MHz": 328, "highest_NQR_line_MHz": 54.2}}}, "ground_state": {"method": "r²SCAN", "program": "dft", "energy_above_hull_meV_per_atom": 0, "magnetic_order": "none"}, "notes_on_the_results": {"notes": ["By Löwdin's projections, Bi1's p orbital along the axis of Vzz holds 1.22 electrons, and the two across it 1.22 each on average; Bi2's p orbital along the axis of Vzz holds 1.25 electrons, and the two across it 1.12 each on average. These counts move charge from anions to cations, so they compare only between sites with like neighbours, and to about 0.03 electron. In our tests an imbalance of under 0.2 electron followed the gradient poorly.", "At Hf1 and Hf2, a coarser mesh of k-points may change the gradient by up to a quarter, or by 0.04 × 10²¹ V/m² where it is small.", "The remaining notes are on the crystal's structure and ground state.", "Learned potentials relaxed some other structures of this formula and put them higher, and DFT didn't calculate them, so one may still be lower."]}, "run_times": {"this_property": ["r²SCAN single point with electric field gradients, 2 runs (12 atoms, 800 eV cutoff): 88 s (300 k-points) and 2.1 min (648 k-points) on 16 vCPUs (Intel Xeon).", "r²SCAN single point (12 atoms, 300 k-points): 48 s on 16 vCPUs (Intel Xeon).", "Together these used 70 vCPU-minutes."]}}